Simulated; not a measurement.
{"formula": "Cu3SiS4", "space_group": "I-42m", "property": "electric field gradients and quadrupole couplings", "method": {"name": "r²SCAN", "program": "dft", "known_error": "In our tests on 74 crystals, 83 quadrupole couplings of various elements lay typically 10% from the measured ones, and within 25% four times in five, though small ones can be far off."}, "notes": ["The gradients are for atoms at rest. Vzz is the tensor's principal value of largest size. A coupling is the size of eQVzz/h, for the isotope's tabulated quadrupole moment Q (Stone, IAEA, INDC(NDS)-0833, 2021). A site's number counts its element's sites in the structure's order."], "caution": "Some of these results are doubtful; see the notes after them.", "structure": {"cell": {"a": 5.187, "c": 10.357}, "sites": [["Cu", "2a", 0, 0, 0], ["Cu", "4d", 0, 0.5, 0.25], ["Si", "2b", 0, 0, 0.5], ["S", "8i", 0.2386, 0.2386, 0.379]], "relaxed_in": "r²SCAN", "starting_structure": "a calculated one from the Alexandria database"}, "values": {"sites": {"Cu1": {"Vzz_1e21_V_per_m2": 0.91, "asymmetry": 0.0, "Vzz_axis": "along c", "isotope": "63Cu", "quadrupole_coupling_size_MHz": 4.85, "highest_NQR_line_MHz": 2.43}, "Cu2": {"Vzz_1e21_V_per_m2": -0.5, "asymmetry": 0.0, "Vzz_axis": "along c", "isotope": "63Cu", "quadrupole_coupling_size_MHz": 2.64, "highest_NQR_line_MHz": 1.32}, "Si": {"Vzz_1e21_V_per_m2": 0.0}, "S": {"Vzz_1e21_V_per_m2": 9.27, "asymmetry": 0.02, "isotope": "33S", "quadrupole_coupling_size_MHz": 15.6, "highest_NQR_line_MHz": 7.78}}}, "ground_state": {"method": "r²SCAN", "program": "dft", "energy_above_hull_meV_per_atom": 0, "magnetic_order": "none"}, "notes_on_the_results": {"notes": ["At Cu1, a coarser mesh of k-points changes the gradient by 8%.", "At Cu2, a coarser mesh of k-points changes the gradient by 11%.", "By Löwdin's projections, Cu1's d orbitals hold 9.73 electrons, and dxy + dx²−y² − (dxz + dyz)/2 − dz² is −0.05, with z along the axis of Vzz; Cu2's d orbitals hold 9.71 electrons, and dxy + dx²−y² − (dxz + dyz)/2 − dz² is +0.02, with z along the axis of Vzz. These counts move charge from anions to cations, so they compare only between sites with like neighbours, and to about 0.03 electron. A positive imbalance makes Vzz more positive, but uneven p orbitals, which aren't counted, often outweigh it.", "At Si, Vzz is under 0.005 in size, and is counted as zero.", "At S, a coarser mesh of k-points may change the gradient by up to a quarter, or by 0.04 × 10²¹ V/m² where it is small."]}, "run_times": {"this_property": ["r²SCAN single point with electric field gradients (8 atoms, 3,200 k-points): 23 s on 16 vCPUs (AMD EPYC).", "r²SCAN single point with electric field gradients (8 atoms, 1,600 k-points): 38 s on 4 vCPUs (AMD EPYC).", "r²SCAN single point (8 atoms, 600 k-points): 26 s on 4 vCPUs (AMD EPYC).", "Together these used 10 vCPU-minutes."]}}